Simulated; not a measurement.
{"formula": "Ba2CoB6O12", "space_group": "R-3", "property": "electric field gradients and quadrupole couplings", "method": {"name": "r²SCAN+U (U = 2.3 eV on Co)", "program": "dft", "known_error": "In our tests on 74 crystals, none a known magnet or with a U, 83 quadrupole couplings lay typically 10% from the measured ones, but small ones can be far off, and in four salts with nearly degenerate d orbitals Fe's Mössbauer splittings were mostly 1.6 to 3 times too large."}, "notes": ["The gradients are for atoms at rest. Vzz is the tensor's principal value of largest size. A coupling is the size of eQVzz/h, for the isotope's tabulated quadrupole moment Q (Stone, IAEA, INDC(NDS)-0833, 2021). A site's number counts its element's sites in the structure's order.", "The gradients are those of the magnetic state, whose order, uneven filling of the orbitals or slight distortion can give a site a gradient or an asymmetry that the structure's symmetry forbids. Where it makes a site's atoms differ, the largest is given. An NQR line leaves out the hyperfine field of that order, which would split it.", "The remaining notes are on the crystal's structure and ground state.", "In our tests on oxides, the gap in r²SCAN with a U missed measured ones by 0.5 eV on average, and was about as often too wide as too narrow.", "r²SCAN+U can choose the wrong magnetic order, or give one to a crystal that really has none."], "caution": "The crystal's structure or ground state is in some doubt; see the notes after the results.", "structure": {"cell": {"a": 7.083, "c": 16.633}, "sites": [["Ba", "6c", 0, 0, 0.2105], ["Co", "3a", 0, 0, 0], ["B", "18f", 0.0551, 0.2238, 0.5888], ["O", "18f", 0.0031, 0.7644, 0.0802], ["O", "18f", 0.0522, 0.2149, 0.4107]], "relaxed_in": "r²SCAN+U (U = 2.3 eV on Co)", "starting_structure": "a measured one from the Crystallography Open Database"}, "values": {"sites": {"Ba": {"Vzz_1e21_V_per_m2": 6.86, "asymmetry": 0.02, "isotope": "137Ba", "quadrupole_coupling_size_MHz": 39.2, "highest_NQR_line_MHz": 19.6}, "Co": {"Vzz_1e21_V_per_m2": 9.01, "asymmetry": 0.45, "isotope": "59Co", "quadrupole_coupling_size_MHz": 91.5, "highest_NQR_line_MHz": 19.2}, "B": {"Vzz_1e21_V_per_m2": 2.57, "asymmetry": 0.66, "Vzz_axis": "along c", "isotope": "11B", "quadrupole_coupling_size_MHz": 2.52, "highest_NQR_line_MHz": 1.35}, "O1": {"Vzz_1e21_V_per_m2": -6.47, "asymmetry": 0.39, "isotope": "17O", "quadrupole_coupling_size_MHz": 4.0, "highest_NQR_line_MHz": 1.17}, "O2": {"Vzz_1e21_V_per_m2": 7.83, "asymmetry": 0.5, "isotope": "17O", "quadrupole_coupling_size_MHz": 4.84, "highest_NQR_line_MHz": 1.39}}}, "ground_state": {"method": "r²SCAN+U", "program": "dft", "energy_above_hull_meV_per_atom": 2, "magnetic_order": "ferromagnetic", "kind_of_order_is_decided_in_this_method": false}, "notes_on_the_results": {"notes": ["By Löwdin's projections, B's p orbital along the axis of Vzz holds 0.53 electrons, and the two across it 0.63 each on average. These counts move charge from anions to cations, so they compare only between sites with like neighbours, and to about 0.03 electron. So small an imbalance says little about the gradient.", "The remaining notes are on the crystal's structure and ground state.", "The magnetic order is undecided, since the lowest states are too close to rank with confidence.", "The gap depends on the order: in r²SCAN+U and on the same k-points, another state, with opposed spins and no net moment, has a gap that is 0.07 eV wider.", "The electrons with a U may settle in several states, and this is the lowest that a search found in this cell."]}, "run_times": {"this_property": ["r²SCAN+U single point with electric field gradients (21 atoms, 180 k-points, spin-polarised): 53 s on 16 vCPUs (Intel Xeon).", "r²SCAN+U single point (21 atoms, 180 k-points, spin-polarised): 31 s on 16 vCPUs (AMD EPYC).", "Together these used 22 vCPU-minutes."]}}